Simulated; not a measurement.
{"formula": "C9H12N2O6", "space_group": "P1", "property": "band gap", "method": {"name": "HSE06, without phonons or spin–orbit coupling, but for the values that name the coupling", "program": "dft", "known_error": "In our tests on crystals of molecules or rare-gas atoms, HSE06's gap was 2 to 4.6 eV narrower than our G₀W₀'s and 3.8 narrower than one measured band gap, though 0.3 above one edge of absorption."}, "notes": ["Coordinates of k are in the reciprocal axes of the conventional cell."], "values": {"band_gap_eV": 4.33, "gap_type": "indirect, but nearly direct", "valence_top_at": "zone-boundary point k = (0.5, 0.5, 0)", "conduction_bottom_at": "zone-boundary point k = (0, 0, 0.5)", "least_direct_gap_eV": 4.34, "least_direct_gap_at": "zone-boundary point k = (0.5, 0.5, 0)", "band_gap_with_spin_orbit_eV": 4.33}, "structure": {"cell": {"a": 5.014, "b": 6.853, "c": 14.604, "alpha": 82.75, "beta": 87.6, "gamma": 72.18}, "sites": [["C", "1a", 0, 0, 0], ["C", "1a", 0.0026, 0.7912, 0.1435], ["C", "1a", 0.2954, 0.7362, 0.1014], ["C", "1a", 0.2948, 0.1479, 0.5015], ["C", "1a", 0.3109, 0.0361, 0.3532], ["C", "1a", 0.3486, 0.3967, 0.6093], ["C", "1a", 0.3508, 0.8517, 0.427], ["C", "1a", 0.4202, 0.5083, 0.0971], ["C", "1a", 0.4095, 0.1838, 0.4035], ["C", "1a", 0.4546, 0.1981, 0.5746], ["C", "1a", 0.4861, 0.8604, 0.8039], ["C", "1a", 0.5706, 0.1069, 0.8979], ["C", "1a", 0.6404, 0.6951, 0.4265], ["C", "1a", 0.7018, 0.0658, 0.6071], ["C", "1a", 0.7704, 0.2983, 0.7065], ["C", "1a", 0.8223, 0.9511, 0.9314], ["C", "1a", 0.8766, 0.0124, 0.0979], ["C", "1a", 0.8922, 0.7656, 0.8986], ["H", "1a", 0.0393, 0.0081, 0.6952], ["H", "1a", -0.0056, 0.1095, 0.269], ["H", "1a", 0.0379, 0.1472, 0.9749], ["H", "1a", 0.082, 0.643, 0.919], ["H", "1a", 0.0748, 0.2438, 0.5036], ["H", "1a", 0.1167, 0.4212, 0.3472], ["H", "1a", 0.192, 0.775, 0.4211], ["H", "1a", 0.2367, 0.1581, 0.8093], ["H", "1a", 0.2721, 0.4491, 0.0649], ["H", "1a", 0.4288, 0.7942, 0.1416], ["H", "1a", 0.4348, 0.9947, 0.2911], ["H", "1a", 0.4609, 0.4292, 0.1677], ["H", "1a", 0.4535, 0.5719, 0.6995], ["H", "1a", 0.5527, 0.5226, 0.3414], ["H", "1a", 0.6378, 0.1397, 0.4047], ["H", "1a", 0.639, 0.4039, -0.0082], ["H", "1a", 0.6467, 0.0642, 0.0982], ["H", "1a", 0.6656, 0.5817, 0.4879], ["H", "1a", 0.7912, 0.5798, 0.8121], ["H", "1a", 0.7929, 0.9136, 0.5853], ["H", "1a", 0.8012, 0.7716, 0.4297], ["H", "1a", 0.8889, 0.6933, 0.1197], ["H", "1a", 0.9019, 0.2791, 0.1138], ["H", "1a", 0.8716, 0.7131, 0.2674], ["O", "1a", 0.0143, 0.7736, 0.2397], ["O", "1a", 0.0259, 0.1354, 0.3313], ["O", "1a", 0.1272, 0.5292, 0.5874], ["O", "1a", 0.2646, 0.842, 0.0096], ["O", "1a", 0.3141, 0.39, 0.3627], ["O", "1a", 0.3357, 0.8176, 0.7493], ["O", "1a", 0.3155, 0.9336, 0.515], ["O", "1a", 0.4817, 0.2839, 0.9207], ["O", "1a", 0.675, 0.4671, 0.0448], ["O", "1a", 0.6924, 0.5959, 0.3446], ["O", "1a", 0.9104, 0.3381, 0.7661], ["O", "1a", 0.9866, 0.1388, 0.1452], ["N", "1a", 0.4208, 0.0503, 0.8338], ["N", "1a", 0.5226, 0.4313, 0.6743], ["N", "1a", 0.7299, 0.7217, 0.8368], ["N", "1a", 0.8548, 0.1143, 0.671]], "relaxed_in": "r²SCAN+rVV10", "starting_structure": "a measured one from the Crystallography Open Database"}, "ground_state": {"method": "r²SCAN+rVV10", "program": "dft", "energy_above_hull_meV_per_atom": 202, "band_gap_eV": 3.33, "magnetic_order": "none"}, "notes_on_the_results": {"notes": ["Spin–orbit coupling doesn't change the gap in r²SCAN on this structure, and so is taken not to change HSE06's.", "The remaining notes are on the crystal's structure and ground state.", "Its volume ends 5% smaller than in the measured structure from which it began. The calculation leaves out thermal and zero-point expansion."]}, "run_times": {"this_property": ["HSE06 single point with band energies (58 atoms, 16 k-points, bands at 4 k-points): 69 s on 16 vCPUs (Intel Xeon).", "r²SCAN single point, 2 runs (58 atoms): 17 s (24 k-points) and 28 s (96 k-points) on 16 vCPUs.", "r²SCAN single point with band energies, 2 runs (58 atoms, 24 k-points): 23 s (bands at 14 k-points) and 57 s (bands at 69 k-points) on 16 vCPUs (Intel Xeon).", "r²SCAN+SOC single point with band energies (58 atoms, 24 k-points, with a search for the band edges over many further k-points): 95 s on 16 vCPUs (AMD EPYC).", "Together these used 77 vCPU-minutes.", "Of these, the runs added for a study of the band edges with spin–orbit coupling (methods run: r²SCAN, r²SCAN+SOC) used 59 vCPU-minutes.", "A calculation may also rest on runs that weren't added for it."]}}